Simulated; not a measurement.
{"formula": "CdGeP2", "space_group": "I-42d", "property": "the gap's shift by zero-point motion and by warming, and its slope", "method": {"name": "the gap with temperature, starting from the crystal as relaxed in r²SCAN", "program": "VASP 6.6.1; our DFT code; the learned potential PET-OMAD; the learned potential PET-MAD", "settings": {"functional": "r2SCAN"}, "run_in": "r²SCAN", "by_quantity": ["band gap: r²SCAN's gap plus its shift to 300 K, by r²SCAN's harmonic phonons, and in part a learned potential's expansion of a structure that it relaxed and DFT didn't", "slope of the gap with temperature, zero-point shift of the gap: r²SCAN's harmonic phonons, and in part a learned potential's expansion of a structure that it relaxed and DFT didn't"], "in_general": "Second-order perturbation theory (Allen, Heine and Cardona, non-adiabatic) shifts the ground state's band edges by PBEsol's or r²SCAN's harmonic phonons, corrected for long polar waves. Thermal expansion comes from a learned potential, which relaxes the crystal itself, and its effect from the ground state's method. Anharmonicity, spin–orbit coupling and excitons are omitted. PBE's zero-point shifts mostly lie within 25% of measured ones (Miglio and others, 2020), and slopes are usually too gentle. A run that names no functional takes r²SCAN where the tool allows that for the crystal, and otherwise PBEsol. In our tests on 15 crystals, r²SCAN's zero-point shifts were 40% over measured ones at the median. PBEsol's shifts are ABINIT's or Quantum ESPRESSO 7.5's, with our own pseudopotentials. r²SCAN's are VASP's, from displaced supercells. Our scripts join the sums and work out α, the expansion, supercells' force constants and, outside ABINIT, the longest waves."}, "caution": "Some of these results are doubtful; see the notes after them.", "structure": {"cell": {"a": 5.76, "c": 10.828}, "sites": [["Cd", "4a", 0, 0, 0], ["Ge", "4b", 0, 0, 0.5], ["P", "8d", 0.2834, 0.25, 0.125]], "relaxed_in": "r²SCAN", "starting_structure": "a measured one from the Crystallography Open Database"}, "values": {"zero-point_shift_of_the_gap_with_r²SCAN's_phonons_in_meV": -79, "shift_of_the_gap_at_300_K_from_the_static_crystal's_with_r²SCAN's_phonons_in_meV": -139, "change_of_the_gap_with_temperature_near_300_K_with_r²SCAN's_phonons_in_meV/K": -0.335, "change_of_the_gap_with_temperature_near_300_K_at_a_fixed_lattice_with_r²SCAN's_phonons_in_meV/K": -0.241, "zero-point_shift_of_the_gap_at_a_fixed_lattice_with_r²SCAN's_phonons_in_meV": -47, "shift_of_the_gap_at_300_K_at_a_fixed_lattice_with_r²SCAN's_phonons_in_meV": -95, "band_gap_at_300_K_with_r²SCAN's_phonons_in_eV": 1.11, "Fröhlich_coupling_α_of_the_more_strongly_coupled_carrier_with_r²SCAN's_phonons": 0.2}, "notes_on_the_results": {"notes": ["The gap with temperature, by the non-adiabatic theory of Allen, Heine and Cardona in VASP, with r²SCAN's electrons and harmonic phonons in the ground state's own cell. Between the ground state's band edges this calculation has a gap of 1.23 eV.", "At a fixed lattice, zero-point motion moves the valence edge (at Γ) by +18 meV and the conduction edge (at Γ) by −29, and so the gap by −47. At 300 K these are +29, −66 and −95 meV.", "For comparison, the long-range field of polar phonons alone would bind a hole by 6 meV (α = 0.17, with ⟨√m⟩² = 0.27 electron masses), and an electron by 4 meV (α = 0.1, with ⟨√m⟩² = 0.1 electron masses). That is Fröhlich's αħω, with ε∞ = 10.8, ε₀ = 13.2 and a mean polar phonon of 38 meV. The Born charges and ε∞ are by perturbation theory in our DFT code, with r²SCAN.", "The phonons' mean energy is 27 meV. The atoms' root mean square displacements along one axis at 0 and 300 K are, in pm: P 4.9 and 9.0; Ge 4.1 and 8.5; Cd 4.4 and 11.1.", "The thermal expansion is by the quasi-harmonic approximation to first order, in the learned potential PET-OMAD, on a structure that the potential relaxed and DFT didn't. Put on the ground state's own cell, it changes the volume by +0.48% at 0 K and +0.69% at 300 K, by which temperature it has changed a by +0.13% and c by +0.44%. In r²SCAN that moves the gap by −32 and −44 meV, with a slope of −0.094 meV/K near 300 K. A second learned potential, PET-MAD, gives its own expansion, likewise of a structure that it relaxed, by which the gap in r²SCAN moves by −29 and −44 meV, with a slope of −0.100 meV/K. Such potentials' expansions are typically 10 to 20% off measurement, and they often err on which axis expands more.", "In all, the gap lies −79 meV from the static crystal's at 0 K, and −139 meV at 300 K. Near 300 K it changes by −0.335 meV/K: −0.241 by vibrations and −0.094 by expansion. With r²SCAN's static gap of 1.25 eV, that leaves 1.11 eV at 300 K.", "The phonons were calculated in one supercell, of 64 atoms and with one wave vector for its electrons, and interpolated to a mesh of 16×16×16, with a correction for longer polar waves. Halving that mesh moves the shifts at 0 and 300 K by 5 and 2 meV, and the slope by 0.01 meV/K. The interpolation has the atoms' dipoles but not their quadrupoles, which overstates the piezoelectric coupling to sound, and can steepen the gap's fall by a few hundredths of a meV/K."], "on_the_method": {"caveats": ["A second learned potential, PET-MAD, gives its own expansion, likewise of a structure that it relaxed, by which the gap in r²SCAN moves by −29 and −44 meV, with a slope of −0.100 meV/K. Such potentials' expansions are typically 10 to 20% off measurement, and they often err on which axis expands more."]}}, "run_times": {"this_calculation": ["Our DFT code, r²SCAN single point, 8 runs (8 atoms): from 10 s to 20 s (both of those: 200 k-points) on 4 vCPUs (Intel Xeon), summing to 1.8 min.", "Our DFT code, r²SCAN DFPT permittivity and Born charges with their ground state, 2 runs (8 atoms): 2.7 min (147 k-points, 256-point k-mesh for the field's response in a reduced basis) and 15 min (600 k-points, 1,152-point non-uniform k-mesh for the field's response in a reduced basis) on 16 vCPUs (Intel Xeon).", "The learned potential PET-OMAD, relaxation, and quasi-harmonic phonons in supercells (8-atom unit cell): 1.7 min on 4 vCPUs (Intel Xeon).", "Our DFT code, r²SCAN single point with band energies, 8 runs (8 atoms, 75 k-points): from 5 s (bands at 13 k-points) to 31 s (bands at 37 k-points) on 4 vCPUs, summing to 2.3 min.", "The learned potential PET-MAD, relaxation, and quasi-harmonic phonons in supercells (8-atom unit cell): 2.6 min on 4 vCPUs (AMD EPYC)."]}}